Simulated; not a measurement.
{"formula": "Rb3Mg2USe6", "space_group": "C2/m", "property": "refractive index and optical absorption", "method": {"name": "r²SCAN+rVV10 by independent particles, moved to HSE06's gap, without excitons, local fields, phonons or spin–orbit coupling", "program": "dft", "known_error": "We have no test on magnets, and in our tests on 54 other crystals with direct gaps over 1.2 eV, it missed the refractive index measured below the gap by 3% on average."}, "notes": ["In a magnet one shift for all transitions is crude, and those within an ion's own shell, which colour many such crystals, are missing. With uranium, spin–orbit coupling could lower the edge by anything from almost nothing to about 1.2 eV, and no value from this spectrum is corrected for that. If p, d or f levels of uranium form a band edge, spin–orbit coupling mixes them, which can brighten a weak or forbidden transition, though not one that parity forbids, and can shrink the spread between polarisations. r²SCAN+rVV10 misplaces the f levels of uranium, so the transitions from or to them are unreliable.", "Spin–orbit coupling, which is left out, splits a partly filled f shell, and may change the gap and this spectrum markedly.", "The onsets share the error of HSE06's gap. We have no test on such magnets, and in our tests on four magnetic dioxides of actinides HSE06 missed the measured gap by 0.3 eV on average.", "The remaining notes are on the crystal's structure and ground state.", "A partly filled 5f shell has several states in r²SCAN, and a calculation can end in one that is up to 0.1 eV per atom above the lowest, with another gap and another ranking of the magnetic orders.", "The ground state's moments on uranium are the spins alone, without the orbital moments that spin–orbit coupling brings. The real moments on uranium, and their order, may be quite different, or they may vanish.", "r²SCAN puts the filled 5f levels of uranium too high and the empty ones too low, so the real gap may be much wider than r²SCAN's.", "With spin–orbit coupling a gap in r²SCAN+rVV10 is usually too narrow, so it needn't be nearer the real one than the gap without.", "r²SCAN+rVV10 can choose the wrong magnetic order, or give one to a crystal that really has none."], "caution": "The crystal's structure or ground state is in some doubt; see the notes after the results.", "values": {"refractive_index_at_long_wavelengths": 2.3, "electronic_permittivity": 5.3, "refractive_index_at_589_nm": 2.52, "refractive_index_at_589_nm_by_polarisation": {"perpendicular to the ab plane": 2.37, "at 32° from a": 2.58, "at 32° from b": 2.59}, "birefringence_at_long_wavelengths": 0.121, "birefringence_at_589_nm": 0.215, "abbe_number": null, "onset_of_direct_absorption_at_1_per_μm_eV": 2.52, "onset_above_band_gap_eV": 0.26, "onset_of_direct_absorption_at_10_per_μm_eV": 2.8, "direct_absorption_at_589_nm_per_μm": 0, "efficiency_of_an_ideal_solar_cell_0.5_μm_thick_by_direct_absorption_percent": 11.4}, "structure": {"cell": {"a": 7.037, "b": 12.195, "c": 8.222, "beta": 106.53}, "sites": [["Rb", "2a", 0, 0, 0], ["Rb", "4g", 0, 0.3306, 0], ["Mg", "4h", 0, 0.1664, 0.5], ["U", "2d", 0, 0.5, 0.5], ["Se", "4i", 0.2328, 0, 0.6913], ["Se", "8j", 0.2291, 0.3344, 0.69]], "relaxed_in": "r²SCAN+rVV10", "starting_structure": "a calculated one from the Alexandria database"}, "ground_state": {"method": "r²SCAN+rVV10", "program": "dft", "energy_above_hull_meV_per_atom": 0, "magnetic_order": "antiferromagnetic"}, "notes_on_the_results": {"notes": ["Every transition is moved up by 0.84 eV, which makes the least direct gap 2.32 eV, as in HSE06. The band gap in HSE06 is 2.27 eV, and without phonons nothing is absorbed between the two.", "The transition across r²SCAN+rVV10's least direct gap is forbidden or nearly so: its Kane energy 2|p|²/m is under 0.01 eV. The first transition at that point whose mean Kane energy is 1 eV or more lies 2.59 eV higher.", "Some polarisation reaches 1 per μm at 2.48 eV, and at 2.69 eV all of them do, a spread of 0.21 eV. The first polarisation lies at 27° from a and the last nearly perpendicular to the ab plane, 87° apart.", "Up to 9 eV, the mean ε₂, smoothed by 0.1 eV, has 5 peaks, of which the lowest in energy and the most prominent are 3.7 at 3.2 eV, 3.5 at 3.9 eV, 6.1 at 5.0 eV and 7.0 at 8.4 eV.", "The mean index rises by 0.3811 from 656 to 486 nm, for an Abbe number of 4.0, which doesn't count, since the crystal absorbs at or near those wavelengths.", "Sunlight (AM1.5G) offers 9.5 mA/cm² above the band gap of 2.27 eV, of which a film 500 nm thick on a mirror, with no reflection at its front, absorbs 6.4 by direct transitions. With only the radiative loss of a perfect absorber with that gap, a film's efficiency would be 11.4%.", "The remaining notes are on the crystal's structure and ground state.", "The ground state's band edges weren't searched for again with spin–orbit coupling, so its gap with that may be too wide."]}, "run_times": {"this_property": ["HSE06 single point with band energies, 2 runs (24 atoms, 12 k-points, bands at 8 k-points, spin-polarised): 13 to 14 min each on 32 vCPUs (Intel Xeon).", "PBEsol+U single point, 2 runs (24 atoms, 4 k-points, spin-polarised): 33 to 81 s each on 4 vCPUs (Intel Xeon).", "PBEsol+U search for the lowest filling of the orbitals (24 atoms, 4 k-points, spin-polarised, light settings): 6.1 min on 4 vCPUs (Intel Xeon).", "r²SCAN+rVV10 single point with independent-particle optics, 2 runs (24 atoms, 72 k-points, spin-polarised): 2.3 min (1 k-point for the optics, 61 empty bands) and 1.9 h (144 empty bands, k·p interpolation between the k-points) on 16 vCPUs (Intel Xeon).", "Together these used 46 vCPU-hours."]}}